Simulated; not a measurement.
{"formula": "BaCaSe2", "space_group": "R-3m", "property": "infrared spectrum", "method": {"name": "r²SCAN+rVV10, from the harmonic vibrations at Γ and the Born charges, with the response to a field in r²SCAN", "program": "dft", "known_error": "In our tests of r²SCAN on 200 measured infrared and Raman lines of 41 crystals, half of the frequencies were within 1.6% and nine in ten within 7%, soft ones worst, but no intensity was compared with a measurement."}, "notes": ["By symmetry, the optical modes are A1g + Eg, seen in Raman spectra alone; and 2A2u + 2Eu, seen in infrared spectra alone.", "Only a few kinds of bond are examined in naming a mode's motion, so it may also stretch others.", "The lines are at their harmonic, transverse frequencies. Stability away from Γ wasn't calculated. Intensities are areas, averaged over directions and for a mole of the formula as it's written. A relative one has the largest as 100, and is null where symmetry forbids the line. Brackets give the direction of the field that is absorbed. Only the main shares of the kinetic energy are given.", "The remaining notes are on the crystal's structure and ground state.", "The gap in r²SCAN+rVV10 is typically 20 to 30% too narrow, by our tests."], "structure": {"cell": {"a": 4.416, "c": 21.794}, "sites": [["Ba", "3a", 0, 0, 0], ["Ca", "3b", 0, 0, 0.5], ["Se", "6c", 0, 0, 0.241]], "relaxed_in": "r²SCAN+rVV10", "starting_structure": "a calculated one from the Alexandria database"}, "values": {"infrared_active_lines": 4, "strongest_line_cm-1": 158, "its_intensity_km_per_mol": 590, "total_intensity_km_per_mol": 991, "highest_polar_longitudinal_frequency_cm-1": 243, "lines": [{"frequency_cm-1": 97, "symmetry": "Eu (⊥ c)", "relative_intensity": 13, "raman_active": false, "kinetic_energy": "Ba 58%, Se 25%, Ca 17%"}, {"frequency_cm-1": 115, "symmetry": "Eg", "relative_intensity": null, "raman_active": true, "kinetic_energy": "Se 100%"}, {"frequency_cm-1": 126, "symmetry": "A2u (∥ c)", "relative_intensity": 37, "raman_active": false, "kinetic_energy": "Ba 50%, Se 49%"}, {"frequency_cm-1": 151, "symmetry": "A1g", "relative_intensity": null, "raman_active": true, "kinetic_energy": "Se 100%"}, {"frequency_cm-1": 158, "symmetry": "Eu (⊥ c)", "relative_intensity": 100, "raman_active": false, "kinetic_energy": "Ca 71%, Se 28%", "motion": "stretches Ca–Se"}, {"frequency_cm-1": 211, "symmetry": "A2u (∥ c)", "relative_intensity": 18, "raman_active": false, "kinetic_energy": "Ca 87%", "motion": "stretches Ca–Se"}]}, "ground_state": {"method": "r²SCAN+rVV10", "program": "dft", "energy_above_hull_meV_per_atom": 40, "magnetic_order": "none"}, "notes_on_the_results": {"notes": ["The Born charges, as means over directions and each element's atoms, are 2.58 for Ba, 2.34 for Ca and −2.46 for Se."]}, "run_times": {"this_property": ["r²SCAN+rVV10 finite-difference Γ-point phonons with their ground state (4 atoms, 108 k-points): 47 s on 4 vCPUs (Intel Xeon).", "r²SCAN DFPT permittivity and Born charges with their ground state (4 atoms, 108 k-points, further k-points of its own for the field's response): 51 s on 4 vCPUs (Intel Xeon).", "Together these used 6.5 vCPU-minutes."]}}